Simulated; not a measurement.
{"formula": "BaY2ZnO5", "space_group": "Pnma", "property": "surface energy and band edges", "of": {"face": "(0 0 1)", "termination": "BaO, with Y at 0.18 Å beneath it as cut"}, "method": {"name": "r²SCAN on a slab, with HSE06 for the band edges that are marked so", "program": "dft", "known_error": "In our tests on ten faces, ionisation energies were on average 0.4 eV off in HSE06 and 0.8 in r²SCAN, and up to 1.1 and 1.7 too low (MgO), and seven faces' affinities 0.3 and 0.4 eV off on average, and up to 0.9 and 1.2; the surface energy is untested."}, "notes": ["The band edges are the crystal's own, and leave out the face's states in the gap.", "The cut breaks 14.2 Ba–O (2.70 to 3.27 Å), 11.4 Y–O (2.34 to 2.36 Å) and 2.8 Zn–O (1.97 Å) bonds per nm², for the two new faces together.", "The slab is bare and stoichiometric. A learned potential (PET-OMat) chose its cut and starting positions, from which r²SCAN relaxed it, with its middle held. A reconstruction may have been missed.", "The remaining notes are on the crystal's structure and ground state.", "The gap in r²SCAN is typically 20 to 30% too narrow, by our tests."], "caution": "Some of these results are doubtful; see the notes after them.", "structure": {"cell": {"a": 12.328, "b": 5.71, "c": 7.073}, "sites": [["Ba", "4c", 0.1004, 0.25, 0.0769], ["Y", "4c", 0.2079, 0.25, 0.6198], ["Y", "4c", 0.4255, 0.25, 0.8994], ["Zn", "4c", 0.3497, 0.25, 0.3087], ["O", "4c", 0.3993, 0.25, 0.5738], ["O", "8d", 0.0657, 0.5029, 0.6659], ["O", "8d", 0.2249, 0.4984, 0.358]], "relaxed_in": "r²SCAN", "starting_structure": "a measured one from the Crystallography Open Database", "slab": {"atoms": 108, "thickness_A": 21.2, "surface_cell": {"a": 5.71, "b": 12.33, "gamma": 90.0}}}, "values": {"surface_energy_J_per_m2": 1.26, "ionisation_energy_eV": 3.86, "electron_affinity_eV": 0.2, "ionisation_energy_hse06_eV": 4.56, "electron_affinity_hse06_eV": -0.16, "gap_at_face_eV": 2.86, "empty_surface_states_below_conduction_bottom_eV": 0.81, "tensile_surface_stress_averaged_over_directions_N_per_m": -0.8, "outer_atoms_move_out_from_slab_middle_A": {"Ba": -0.07, "O": -0.04}}, "ground_state": {"method": "r²SCAN", "program": "dft", "energy_above_hull_meV_per_atom": 1, "magnetic_order": "none"}, "notes_on_the_results": {"notes": ["The lowest of the face's empty states lies only 1.01 eV under the vacuum level, and so may reach well outside the face."]}, "run_times": {"this_property": ["The learned potential PET-OMat, first guess at the structure, which DFT may not use (36 atoms): 10 s on 4 vCPUs (Intel Xeon).", "The learned potential PET-OMat, screening and relaxations of candidate slabs, 4 runs: from 1.7 min (at most 128 atoms, 1 face) to 12 min (at most 128 atoms, 12 faces) on 16 vCPUs (AMD EPYC), summing to 23 min.", "r²SCAN relaxation in a fixed cell, 6 runs (cell with vacuum): from 16 s (72 atoms, 9 k-points, 5 steps) to 2.7 min (180 atoms, 4 k-points, 6 steps) on 16 vCPUs, summing to 5.9 min.", "r²SCAN single point, 7 runs (cell with vacuum): from 9 s (72 atoms, 3 k-points) to 3.5 min (180 atoms, 6 k-points) on 16 vCPUs, summing to 7.2 min.", "r²SCAN single point, 5 runs (36 atoms): from 13 s (6 k-points, cell with vacuum) to 61 s (36 k-points) on 4 vCPUs, summing to 2.6 min.", "r²SCAN single point with band energies, 3 runs (cell with vacuum): from 1.7 min (108 atoms, 8 k-points, bands at 22 k-points) to 4.4 min (180 atoms, 6 k-points, bands at 12 k-points) on 16 vCPUs, summing to 8.0 min.", "r²SCAN single point with band energies (36 atoms, 18 k-points, bands at 1 k-point): 24 s on 4 vCPUs (Intel Xeon).", "HSE06 single point with band energies (36 atoms, 18 k-points, bands at 3 k-points): 49 s on 16 vCPUs (AMD EPYC).", "HSE06 single point, 3 runs (cell with vacuum): from 19 s (36 atoms, 6 k-points) to 3.5 min (108 atoms, 2 k-points) on 16 vCPUs, summing to 5.9 min.", "Together these used 14 vCPU-hours.", "These runs were for 3 cuts of its faces together."]}}